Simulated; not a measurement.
{"step": "Rh(C2H5)F2* → RhF2* + C2H5*", "face": "RhAl(110)", "about": "Part of a network of reactions for the thermal atomic layer deposition of RhAl on itself. The slab was cut from the crystal at rev-vdW-DF2's lattice (a = 2.990 Å), and is 6.4 Å thick, with its lowest 50% of atoms held and Al and Rh outermost. In rev-vdW-DF2 it had the lowest surface energy of 8 endings of 5 low-index faces that aren't polar, each in its smallest cell, at chemical potentials midway between those of the film's equilibria with its two neighbouring solids. In rev-vdW-DF2's tests of this slab with Cl, CO and an adatom, a finer k-mesh than the energies' moved an energy of adsorption by up to 0.04 eV (2.3%), a wider cell (where the site was the same) by 0.009 eV (0.5%), and more held layers by 0.06 eV (3.7%), where the percentages are of those energies' mean size.", "method": "Plane-wave PAW DFT in our DFT code. rev-vdW-DF2 made the structures and vibrations, from starts that learned potentials proposed, and r²SCAN+rVV10, optB88-vdW and RPBE are single points on those structures. optB88-vdW is close kin to rev-vdW-DF2, so their agreement shows little, and RPBE has no dispersion, so it binds large fragments too weakly. A star marks what is adsorbed. Each fragment is alone in its cell on a clean face, where a film that grows is crowded and rough. Energies are electronic, with no zero-point energy unless they say so. The slab is Al32Rh32, with its lowest 32 atoms held, in a cell of 1.01 nm² by 25 Å, with a dipole correction. Its k-mesh is 2×2 shifted for structures and 3×3 for energies, which are extrapolated from a Gaussian smearing of 0.2 eV. Each energy had a search for lower electronic states. rev-vdW-DF2's also tested for a magnet, and the other methods have spin only where it found one. Wavenumbers are with the slab held still, so by the reduced mass the stretch of a bond to one of its atoms is too low, by up to about half where that atom is much the lighter. Reactants and products are each at their lowest found, and apart, from runs that aren't among those timed here. Atoms count as bonded within 1.22 times the sum of their covalent radii plus 0.1 Å, and hollows of different stacking aren't told apart.", "search": "The learned potential PET-MAD began 18 scans and 40 guesses with the bonds half made, and refined the lowest, which it also tried at 24 other places. Another learned potential climbed from 32 copies of the lowest tops. DFT tried 1 of the lowest paths, and a lower one may exist. Moves between sites and conformers are taken to be faster than the step. One calculator jumped between all these structures, which is the likely cause of any warning on its trajectory's energy.", "known_errors": ["Against 15 barriers of small molecules on Ru, Rh, Ir and NiAl, derived from measurements (three are those of functionals that match molecular beams, one of them RPBE), the mean absolute error was 0.41 eV (46% of the mean size) in rev-vdW-DF2, 0.50 (55%) in r²SCAN+rVV10, 0.35 (39%) in optB88-vdW and 0.16 (18%) in RPBE. On average rev-vdW-DF2 put the 7 from the gas 0.56 eV (77%) too low, the 5 splittings on the surface 0.29 eV (31%) too low and the 3 recombinations 0.28 eV (22%) too high. In rev-vdW-DF2, 29 differences between them of over 0.2 eV (0.87 on average) were 58% off, and 86% had the right sign. So rev-vdW-DF2 missed our pass mark (0.2 eV and 25%, with differences under 50% off and 85% right in sign). RPBE met it. Trends between faces are barely tested. No measured case had a halogen, a precursor or a large ligand, or was on Mo or a silicide.", "In all 26 whole reactions that were checked against tabulated enthalpies (of metal halides, carbonyls and RuO₄), all four methods put the way from the gaseous precursor to the film too far uphill, by a mean 1.6 to 1.9 eV a molecule (47% to 57% of the mean size). Their spread doesn't show this error, and how it's shared among the steps is unknown.", "A random 162 steps were searched again on PET-MAD alone, about three times as hard and from another seed. In rev-vdW-DF2 its top was over 0.1 eV lower (about 14% of a typical barrier) in 24, and that much higher in 11. Only 10 of the lower ones were converged saddles that lead to the products, and those were at most 0.5 eV lower.", "As a test of the program alone, VASP made r²SCAN+rVV10 single points on the same structures for 1099 steps of smaller fragments without spin. Its barriers differed from our DFT code's by a mean 0.004 eV (0.6% of their mean size), and by at most 0.03."], "outcome": "The top is a saddle that was converged on DFT's forces, with a negative curvature along its mode. DFT relaxations from its two sides gave the structures before and after it. Those could stop at 0.05 eV/Å, so either may be a shelf and no true minimum.", "top_above_the_reactants_eV": {"rev-vdW-DF2": 1.11, "r²SCAN+rVV10": 1.11, "optB88-vdW": 1.17, "RPBE": 1.45, "range": "0.34 eV, 28% of their mean size (0.06 eV without RPBE)"}, "reaction_energy_eV": {"rev-vdW-DF2": 0.42, "r²SCAN+rVV10": 0.57, "optB88-vdW": 0.42, "RPBE": 0.55, "range": "0.15 eV, 31% of their mean size (0.15 eV without RPBE)", "signs": "agree"}, "rates": {"about": "By transition-state theory, at kT/h over the highest in free energy of the top and the two sides, with no tunnelling, diffusion or count of equivalent paths. Where two fragments meet, a constant is per site, and is to be multiplied by both coverages. The adsorbate's atoms vibrate harmonically on a rigid slab, with imaginary modes and those under 50 cm⁻¹ raised to that, which understates the entropy of what is loosely bound.", "°C": [200, 300, 400], "forward": {"rev-vdW-DF2_zero_point_change_to_the_top_eV": -0.05, "rev-vdW-DF2_prefactor_over_the_top_at_300_°C_per_s": "1.4e+12", "log10_rate_constant_per_s": {"rev-vdW-DF2": [0.8, 2.8, 4.2], "r²SCAN+rVV10": [0.9, 2.9, 4.3], "optB88-vdW": [0.3, 2.4, 3.8], "RPBE": [-2.7, -0.1, 1.7], "range": [3.6, 3.0, 2.6], "range_without_RPBE": [0.6, 0.5, 0.5]}}, "backward": {"rev-vdW-DF2_zero_point_change_to_the_top_eV": -0.04, "rev-vdW-DF2_prefactor_over_the_top_at_300_°C_per_s": "1.1e+12", "log10_rate_constant_per_s": {"rev-vdW-DF2": [5.1, 6.3, 7.2], "r²SCAN+rVV10": [6.7, 7.7, 8.3], "optB88-vdW": [4.5, 5.8, 6.8], "RPBE": [2.9, 4.5, 5.7], "range": [3.8, 3.2, 2.6], "range_without_RPBE": [2.2, 1.9, 1.5]}}}, "in_rev-vdW-DF2": {"apart": {"Rh(C2H5)F2*": "Rh to 2 Al and 2 Rh; F to 1 Al (×2)", "RhF2*": "Rh to 2 Al and 2 Rh; F to 1 Al (×2)", "C2H5*": "C to 1 Rh"}, "along_the_path": {"before": {"eV_against_the_top_on_the_structures_mesh": -0.54, "parting_Rh1–C2_Å": 2.05, "bonded": "Rh to 2 Al and 1 Rh; F to 1 Al (×2)"}, "top": {"eV_against_the_top_on_the_structures_mesh": 0.0, "parting_Rh1–C2_Å": 2.23, "bonded": "Rh to 2 Al and 2 Rh; C to 1 Rh; F to 1 Al (×2)"}, "after": {"eV_against_the_top_on_the_structures_mesh": -0.24, "parting_Rh1–C2_Å": 3.23, "bonded": "Rh to 2 Al and 2 Rh; C to 1 Al and 1 Rh; F to 1 Al (×2)"}}, "at_the_top": {"bonds_to_the_slab_Å": {"Rh1–Al(s)": [2.46, 2.46], "Rh1–Rh(s)": [2.79, 2.99], "C2–Rh(s)": [2.46], "F9–Al(s)": [1.87], "F10–Al(s)": [1.87]}, "own_bonds_Å": {"Rh1–C2": 2.23, "Rh1–H3": 1.94, "C2–H3": 1.14, "C2–C5": 1.52, "Rh1–F9": 2.04, "Rh1–F10": 2.04}, "bader_charge_e": -1.62, "bader_charges_e": {"Rh1": 0.07, "C2": -0.19, "C5": 0.03, "F9": -0.78, "F10": -0.77}, "work_function_eV": {"clean": 5.05, "with_it": 4.73}, "d_band_centre_of_the_bonded_atoms_when_clean_eV": -1.61, "largest_move_of_a_slab_atom_Å": 0.16, "wavenumbers_cm-1": "160i 60 75 88 119 156 182 199 220 257 286 301 327 431 465 482 859 966 997 1134 1205 1348 1362 1416 1430 2512 2889 2931 2980 2994", "structure_Å": "Rh1 0.00 0.00 1.87; C2 1.75 -1.27 2.42; H3 0.97 -1.02 3.21; H4 1.70 -2.37 2.42; C5 3.06 -0.70 2.94; H6 3.18 0.37 2.71; H7 3.13 -0.82 4.03; H8 3.93 -1.24 2.51; F9 1.17 1.68 1.87; F10 -1.22 -1.64 1.84; Al(s) -1.03 -1.24 0.02; Al(s) 0.85 1.41 0.04; Rh(s) -1.78 1.28 -0.16; Rh(s) 1.67 -1.17 -0.03"}}, "run_times": ["a search for a fragment's poses with the learned potential PET-MAD (74 atoms): 530 s on 16 vCPUs (AMD EPYC).", "a search for a step's saddles with the learned potential PET-MAD (74 atoms): 822 s on 16 vCPUs (AMD EPYC).", "rev-vdW-DF2 search for a saddle and its ends in our DFT code, with the learned potential PET-MAD choosing the steps (74 atoms): 535 s on 16 vCPUs (Intel Xeon).", "rev-vdW-DF2 relaxation of a slab in our DFT code (64 atoms): 21 s on 16 vCPUs (AMD EPYC).", "rev-vdW-DF2 single point on a slab in our DFT code, with a search for lower electronic states, 3 runs (64 to 74 atoms): 12 to 640 s each on 16 vCPUs (AMD EPYC, Intel Xeon).", "r²SCAN+rVV10 single point on a slab in our DFT code, with a search for lower electronic states, 2 runs (64 to 74 atoms): 72 to 176 s each on 16 vCPUs (AMD EPYC, Intel Xeon).", "optB88-vdW single point on a slab in our DFT code, with a search for lower electronic states, 2 runs (64 to 74 atoms): 21 to 108 s each on 16 vCPUs (AMD EPYC, Intel Xeon).", "RPBE single point on a slab in our DFT code, with a search for lower electronic states, 2 runs (64 to 74 atoms): 18 to 40 s each on 16 vCPUs (AMD EPYC, Intel Xeon).", "searches for saddles and their ends with a learned potential, and not DFT (74 atoms): 34 s on one shared H100.", "rev-vdW-DF2 force constants of an adsorbate by finite differences in our DFT code, 2 runs (74 atoms): 342 to 746 s each on 16 vCPUs (AMD EPYC, Intel Xeon)."]}